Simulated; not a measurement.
{"formula": "YZrNi2", "space_group": "Amm2", "property": "electric field gradients and quadrupole couplings", "method": {"name": "r²SCAN", "program": "our DFT code", "known_error": "In our tests on 74 crystals, 83 quadrupole couplings of various elements lay typically 10% from the measured ones, and within 25% four times in five, though small ones can be far off."}, "notes": ["The gradients are for atoms at rest. Vzz is the tensor's principal value of largest size. A coupling is the size of eQVzz/h, for the isotope's tabulated quadrupole moment Q (Stone, IAEA, INDC(NDS)-0833, 2021). A site's number counts its element's sites in the structure's order."], "caution": "Some of these results are doubtful; see the notes after them.", "structure": {"cell": {"a": 4.223, "b": 3.462, "c": 9.902}, "sites": [["Y", "2a", 0, 0, 0], ["Zr", "2b", 0.5, 0, 0.2759], ["Ni", "2a", 0, 0, 0.7243], ["Ni", "2b", 0.5, 0, 0.5718]], "relaxed_in": "r²SCAN", "starting_structure": "a calculated one from the Alexandria database"}, "values": {"sites": {"Y": {"Vzz_1e21_V_per_m2": -2.89, "asymmetry": 0.9}, "Zr": {"Vzz_1e21_V_per_m2": 2.75, "asymmetry": 0.78, "isotope": "91Zr", "quadrupole_coupling_size_MHz": 11.7, "highest_NQR_line_MHz": 3.21}, "Ni1": {"Vzz_1e21_V_per_m2": -4.04, "asymmetry": 0.01, "Vzz_axis": "along a", "isotope": "61Ni", "quadrupole_coupling_size_MHz": 15.8, "highest_NQR_line_MHz": 7.91}, "Ni2": {"Vzz_1e21_V_per_m2": 3.84, "asymmetry": 0.8, "Vzz_axis": "along b", "isotope": "61Ni", "quadrupole_coupling_size_MHz": 15.0, "highest_NQR_line_MHz": 8.29}}}, "ground_state": {"method": "r²SCAN", "program": "our DFT code", "energy_above_hull_meV_per_atom": 53, "magnetic_order": "none"}, "notes_on_the_results": {"notes": ["By Löwdin's projections, Ni1's d orbitals hold 8.85 electrons, and dxy + dx²−y² − (dxz + dyz)/2 − dz² is +0.07, with z along the axis of Vzz; Ni2's d orbitals hold 8.86 electrons, and dxy + dx²−y² − (dxz + dyz)/2 − dz² is −0.04, with z along the axis of Vzz. These counts move charge from anions to cations, so they compare only between sites with like neighbours, and to about 0.03 electron. A positive imbalance makes Vzz more positive, but uneven p orbitals, which aren't counted, often outweigh it.", "The gradient at Ni1 and Ni2 is less sure than the known error says. In our repeats of gradients over 0.3 × 10²¹ V/m² that passed our other checks, our DFT code's and VASP's sizes differed by over a quarter at 17 of 48 sites of Ni and 12 of 44 of Ir, against 4% of all others.", "At Y and Zr, a coarser mesh of k-points may change the gradient by up to a quarter, or by 0.04 × 10²¹ V/m² where it is small.", "Where the asymmetry is near 1, Vzz's sign and axis say little.", "The remaining notes are on the crystal's structure and ground state.", "Another structure of this formula, one from Alexandria in space group P2_1/m, lies 46 meV per atom below the crystal."]}, "run_times": {"this_property": ["Our DFT code, r²SCAN single point with electric field gradients, 2 runs (4 atoms): 21 s (5,616 k-points) and 45 s (14,592 k-points) on 16 vCPUs (AMD EPYC).", "Our DFT code, r²SCAN single point (4 atoms, 3,000 k-points): 72 s on 4 vCPUs (Intel Xeon).", "Together these used 22 vCPU-minutes."]}}